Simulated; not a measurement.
{"formula": "ZnBr2", "space_group": "I4_1/acd", "property": "relaxed structure and ground state", "method": {"name": "optB86b-vdW", "program": "VASP 6.6.1", "in_general": "The crystal is relaxed with density functional theory in VASP, a plane-wave PAW code, using optB86b-vdW, a nonlocal van der Waals functional, with spin. DFT starts from a learned potential's guess (PET-MAD or PET-OMat) where that lies near the starting structure, and from the starting structure too where the guess goes far. A few collinear magnetic orders are tried wherever a moment survives, and the relaxation keeps the starting symmetry unless such an order lowers it. All this is at 0 K, for perfectly ordered crystals, without zero-point energy, spin–orbit coupling or a Hubbard U. VASP gives the energies, forces and stresses, and our own optimiser moves the atoms and the cell, with the stress corrected for the finite cutoff."}, "values": {"volume_Å3_per_atom": 28.81, "density_g_per_cm3": 4.33, "formation_energy_eV_per_atom": -0.869, "band_gap_eV": 2.98, "least_direct_gap_eV": 2.98, "magnetic_order": "none"}, "structure": {"origin_choice": 2, "cell": {"a": 11.223, "c": 21.957}, "sites": [["Zn", "32g", 0.117, 0.1245, 0.3128], ["Br", "16d", 0, 0.25, 0.0047], ["Br", "16e", 0.2459, 0, 0.25], ["Br", "32g", 0.007, -0.0033, 0.8755]], "relaxed_in": "optB86b-vdW", "starting_structure": "a measured one from the Crystallography Open Database", "before_relaxation": {"space_group": "I4_1/acd", "origin_choice": 2, "cell": {"a": 11.389, "c": 21.773}, "sites": [["Zn", "32g", 0.1112, 0.1243, 0.3123], ["Br", "16d", 0, 0.25, 0.0043], ["Br", "16e", 0.2366, 0, 0.25], ["Br", "32g", 0.0135, 0.0028, 0.8754]]}}, "measured": ["Measured at an unlisted temperature: a = 11.389 Å and c = 21.773 Å (Zeitschrift für Kristallographie 166, 189, 1984; COD 8104393). The relaxed volume is 2.1% smaller. In the measured cell, the relaxed fractional coordinates put every atom within 0.11 Å of its measured place."], "notes_on_the_results": {"notes": ["Relaxed ZnBr₂: space group I4_1/acd, 48 atoms in the primitive cell, 28.81 Å³ per atom, 4.33 g/cm³", "Neighbours: Zn has 4 Br (2 at 2.43 and 2 at 2.44 Å) [ZnBr₄ tetrahedron, angles 105 to 112°]. Br1 has 2 Zn at 2.43 Å (105° apart). Br2 has 2 Zn at 2.44 Å (107° apart). Br3 has 2 Zn at 2.43 and 2.44 Å (105° apart). The shortest Zn–Zn distance is 3.85 Å.", "DFT ends in this structure both from the starting structure and from a learned potential's guess.", "Formation energy: −0.869 eV per atom, from hcp Zn (space group P6_3/mmc) and solid Br₂ (space group Cmce).", "Magnetism: no moments survive from a start with parallel spins.", "Band gap (optB86b-vdW): 2.98 eV, direct, at Γ."]}, "run_times": {"this_calculation": ["The learned potential PET-MAD, first guess at the structure, which DFT may not use (48 atoms): 23 s on 4 vCPUs (AMD EPYC).", "VASP, optB86b-vdW single point, 3 runs (48 atoms): from 6.3 min to 8.4 min (both of those: 9 k-points, spin-polarised, light settings) on 32 vCPUs (Intel Xeon), summing to 21 min.", "The learned potential PET-OMat, finite-difference Hessian to precondition DFT's relaxation, 3 runs (48 atoms): 10 to 13 s each on 4 vCPUs (AMD EPYC), summing to 34 s.", "VASP, optB86b-vdW relaxation, 3 runs (48 atoms): from 13 min (4 k-points, 3 steps) to 37 min (9 k-points, 7 steps) on 32 vCPUs, summing to 64 min.", "VASP, optB86b-vdW single point with band energies (48 atoms, 2×2×2 k-mesh, bands at 23 k-points): 18 min on 32 vCPUs (AMD EPYC).", "Together these used 55 vCPU-hours."]}}